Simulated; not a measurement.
{"material": "amorphous In₄₉Sn₂₈Si₂₃ oxide", "family": "amorphous oxide semiconductors", "design": {"base": "In", "second": "Sn", "second_percent": 28, "third": "Si", "third_percent": 23, "fourth": null, "fourth_percent": 0}, "nominal_atomic_percent": {"In": 17.79, "O": 63.7, "Si": 8.35, "Sn": 10.16}, "method": "One cell of this glass, which learned potentials quenched from the melt and DFT then relaxed. One cell's values scatter about the glass's. Springs kept the hot anions from pairing. So fast a quench leaves more disorder than a real glass has, and the composition may really crystallise or unmix. VASP then calculated the cells in r²SCAN+rVV10 at one k-point, without spin. A cell counts as relaxed if no force is over 0.15 eV/Å. A learned potential proposes how the ions follow a strain or a field, and directions in which it slides are pinned. That can leave one cell's modulus a fifth too high. The moduli are Voigt's averages, an upper bound. Neighbours are counted within 1.32 times the cation's usual distance to its three nearest anions, and their means are over the cations. The mean bond length averages each kind of bond's median. The formation energy is from the elements' crystals and molecules, whose runs had their own cutoff and k-meshes, with no correction. The electrons' responses are plain r²SCAN's. ε∞ is from our DFT code, by perturbation theory on a 3×3×3 mesh, with the cells as VASP had relaxed them. The ions' part of κ is VASP's, with Born charges from a finite field at one k-point. The spectrum is VASP's, of independent electrons on a 3×3×3 mesh, with the empty bands raised by HSE06's shift. Tauc's line is fitted where α is 30,000 to 200,000 per cm, and no gap is given where it ends well below the cells' lowest transitions. The index is at 633 nm, from our DFT code's ε∞, with that spectrum's dispersion.", "check_against_measurements": {"summary": "Against measurements on dense films and bulk glasses of oxides and oxynitrides, this method's mean error, and its root-mean-square error in a change, were: density 1% low and 5% (45 cases); Young's modulus 18% low and 21% (29 cases); index 1% high and 3% (34 cases); dielectric constant κ 3% low and 37% (76 cases); Tauc gap 13% low and 23% (31 cases, and 1 with no value). Over amorphous materials of all sorts, they were 1% high and 2% for 50 bond lengths, and 1% high and 13% for 53 coordination numbers. No formation energy or thermal conductivity was compared. Those cases had ε∞ from VASP's finite field at one k-point, so the index and κ with our DFT code's ε∞ haven't been compared with measurements.", "properties": {"density": {"bar": "met", "least_change_taken_as_resolved": "12%"}, "Young's modulus": {"bar": "missed, with an error in a change of 21% (23% among films), against a bar of 11% and 64% for predicting no change", "least_change_taken_as_resolved": "26%"}, "refractive index": {"bar": "missed, with an error in a change of 4.1% among films, against a bar of 3.5% and 19% for predicting no change", "least_change_taken_as_resolved": "7%"}, "dielectric constant κ": {"bar": "missed, with an error in a change of 37% (45% among films), against a bar of 15% and 90% for predicting no change", "least_change_taken_as_resolved": "57%"}, "mean bond length": {"bar": "missed, with an error in a change of 2.7% among films, against a bar of 2% and 22% for predicting no change", "least_change_taken_as_resolved": "4%"}, "mean coordination number": {"bar": "missed, with an error in a change of 13% (15% among films), against a bar of 10% and 69% for predicting no change", "least_change_taken_as_resolved": "17%"}}}, "atoms_in_the_cell": {"In": 18, "O": 65, "Si": 9, "Sn": 10}, "density_g_per_cm3": 5.77, "youngs_modulus_gpa": 104.081, "mean_coordination": 5.243, "mean_bond_length_angstrom": 2.026, "formation_energy_ev_per_atom": -2.072, "static_dielectric_constant": 12.501, "refractive_index": 1.988, "tauc_gap_ev": 2.575, "bulk_modulus_gpa": 102.482, "shear_modulus_gpa": 39.107, "electronic_dielectric_constant": 3.8, "hse06_gap_between_levels_at_gamma_ev": 2.37, "failures": [], "structure_from_the_learned_potential": {"cubic_cell_side_angstrom": 10.951, "positions_angstrom": {"In": [[10.541, 3.015, 6.141], [5.474, 10.623, 6.809], [0.126, 6.599, 5.658], [5.587, 6.448, 8.684], [6.716, 3.016, 9.375], [5.209, 5.458, 3.604], [7.998, 5.864, 0.774], [10.723, 7.301, 9.133], [9.764, 1.452, 10.831], [9.186, 8.29, 3.365], [6.798, 0.173, 3.286], [8.481, 4.208, 3.884], [10.021, 0.888, 3.068], [2.415, 0.721, 4.893], [2.47, 4.062, 5.048], [3.286, 8.137, 5.64], [6.924, 2.924, 1.616], [1.424, 9.304, 0.608]], "O": [[7.481, 10.605, 7.705], [3.765, 5.508, 9.462], [6.097, 0.701, 5.177], [6.875, 4.987, 2.528], [3.536, 9.961, 4.506], [1.419, 5.603, 1.066], [6.318, 6.947, 10.725], [6.656, 4.732, 8.26], [2.229, 1.576, 8.396], [1.542, 7.495, 8.095], [9.569, 4.934, 5.557], [5.064, 0.445, 2.298], [1.549, 2.346, 5.788], [3.301, 3.923, 7.264], [7.148, 9.603, 10.886], [9.56, 4.005, 8.133], [5.724, 2.014, 0.169], [3.758, 6.217, 2.32], [4.413, 4.188, 0.662], [7.581, 4.007, 10.948], [5.987, 9.057, 3.407], [4.29, 1.623, 6.713], [1.241, 4.591, 3.405], [2.493, 6.371, 4.81], [8.676, 10.283, 3.344], [9.468, 4.865, 2.12], [8.268, 1.568, 9.326], [10.295, 10.528, 0.943], [7.22, 7.074, 7.533], [4.366, 2.693, 9.244], [7.78, 7.262, 4.453], [1.131, 8.523, 5.653], [6.642, 9.033, 5.968], [8.512, 7.768, 1.485], [9.694, 6.957, 7.219], [0.907, 10.661, 7.086], [9.399, 5.837, 10.006], [1.083, 4.96, 6.509], [0.448, 10.829, 4.505], [2.77, 1.959, 3.259], [6.852, 2.134, 7.354], [4.504, 3.81, 4.638], [0.794, 5.184, 9.24], [10.837, 8.082, 0.091], [2.285, 8.454, 2.406], [10.52, 3.47, 10.74], [9.385, 1.402, 6.759], [0.647, 1.979, 1.729], [3.694, 9.655, 7.177], [9.272, 8.887, 9.053], [3.874, 6.967, 7.416], [8.632, 1.668, 1.596], [4.75, 8.814, 0.909], [2.002, 10.09, 9.502], [10.834, 7.095, 3.626], [7.053, 4.409, 5.552], [2.699, 7.721, 10.601], [10.882, 0.743, 9.318], [9.638, 9.389, 5.907], [9.994, 2.7, 4.077], [5.142, 7.115, 4.866], [2.912, 2.095, 0.468], [2.369, 10.829, 1.682], [5.197, 8.659, 9.273], [7.035, 2.466, 3.649]], "Si": [[5.908, 8.567, 10.796], [4.292, 2.745, 10.913], [2.257, 1.489, 1.825], [8.162, 1.166, 7.736], [3.474, 2.436, 7.872], [6.413, 8.104, 4.654], [10.267, 4.538, 9.522], [1.236, 0.301, 8.582], [0.233, 9.865, 5.825]], "Sn": [[2.354, 5.573, 7.982], [9.078, 9.137, 0.124], [5.98, 2.664, 5.48], [1.761, 6.588, 2.939], [4.074, 9.704, 2.537], [8.213, 5.334, 7.069], [8.315, 8.739, 7.268], [3.184, 8.559, 8.805], [0.237, 4.02, 1.749], [3.344, 5.912, 0.394]]}}, "structure_relaxed_by_dft": {"cubic_cell_side_angstrom": 10.938, "positions_angstrom": {"In": [[10.522, 3.018, 6.133], [5.474, 10.6, 6.821], [0.121, 6.596, 5.651], [5.579, 6.44, 8.671], [6.698, 3.011, 9.364], [5.208, 5.451, 3.617], [7.982, 5.853, 0.773], [10.713, 7.296, 9.126], [9.737, 1.45, 10.824], [9.189, 8.285, 3.367], [6.807, 0.175, 3.291], [8.47, 4.215, 3.872], [10.025, 0.897, 3.073], [2.459, 0.722, 4.951], [2.458, 4.039, 5.025], [3.292, 8.122, 5.622], [6.887, 2.91, 1.615], [1.431, 9.299, 0.611]], "O": [[7.476, 10.584, 7.708], [3.76, 5.491, 9.444], [6.069, 0.687, 5.174], [6.864, 4.981, 2.523], [3.541, 9.939, 4.499], [1.438, 5.58, 1.047], [6.299, 6.949, 10.708], [6.655, 4.725, 8.257], [2.176, 1.599, 8.407], [1.539, 7.491, 8.078], [9.551, 4.94, 5.545], [5.066, 0.465, 2.31], [1.536, 2.34, 5.804], [3.297, 3.921, 7.248], [7.149, 9.602, 10.873], [9.545, 3.998, 8.115], [5.708, 1.991, 0.156], [3.769, 6.211, 2.315], [4.431, 4.185, 0.65], [7.568, 3.993, 0.001], [5.997, 9.034, 3.381], [4.222, 1.593, 6.687], [1.239, 4.582, 3.391], [2.514, 6.348, 4.795], [8.683, 10.277, 3.361], [9.459, 4.86, 2.105], [8.252, 1.574, 9.313], [10.288, 10.517, 0.96], [7.198, 7.074, 7.518], [4.339, 2.673, 9.224], [7.782, 7.235, 4.444], [1.143, 8.511, 5.638], [6.653, 9.032, 5.947], [8.499, 7.755, 1.488], [9.676, 6.954, 7.215], [0.91, 10.646, 7.077], [9.385, 5.829, 9.991], [1.078, 4.956, 6.493], [0.474, 10.83, 4.497], [2.772, 1.961, 3.293], [6.821, 2.117, 7.34], [4.498, 3.797, 4.639], [0.8, 5.167, 9.216], [10.834, 8.066, 0.099], [2.291, 8.444, 2.403], [10.519, 3.457, 10.722], [9.367, 1.398, 6.737], [0.649, 1.979, 1.749], [3.676, 9.657, 7.157], [9.254, 8.879, 9.049], [3.873, 6.96, 7.404], [8.613, 1.668, 1.603], [4.733, 8.825, 0.896], [2.002, 10.089, 9.493], [10.837, 7.093, 3.614], [7.035, 4.405, 5.552], [2.702, 7.712, 10.575], [10.824, 0.693, 9.308], [9.635, 9.365, 5.891], [9.972, 2.703, 4.082], [5.144, 7.108, 4.872], [2.896, 2.124, 0.493], [2.386, 10.825, 1.68], [5.189, 8.68, 9.251], [7.022, 2.463, 3.651]], "Si": [[5.898, 8.577, 10.774], [4.279, 2.736, 10.892], [2.261, 1.495, 1.852], [8.148, 1.161, 7.726], [3.435, 2.428, 7.856], [6.418, 8.092, 4.641], [10.257, 4.529, 9.505], [1.213, 0.298, 8.577], [0.242, 9.855, 5.804]], "Sn": [[2.353, 5.571, 7.96], [9.075, 9.126, 0.135], [5.973, 2.654, 5.465], [1.77, 6.577, 2.931], [4.08, 9.704, 2.536], [8.199, 5.333, 7.06], [8.311, 8.727, 7.258], [3.179, 8.558, 8.783], [0.241, 4.02, 1.735], [3.361, 5.915, 0.39]]}}, "run_times": ["r²SCAN response to a field in our DFT code, 4 runs (99 to 102 atoms): 27 to 29 s each on one H100."]}